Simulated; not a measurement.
{"formula": "Zr2Pd2Ag", "space_group": "P4/mbm", "property": "Bader charges", "method": {"name": "r²SCAN, with Bader's analysis of the density", "program": "our DFT code", "known_error": "In our tests on over 100 crystals, our DFT code's and VASP's mean charges of an element differed by 0.01 e in the median, and by about 0.3 e at most, in perchlorates, where our DFT code's match a calculation with all the electrons."}, "notes": ["A Bader charge is not an oxidation state: in a salt it's usually smaller, and in an alloy it also counts how the atoms share the space.", "Our own script averages the atoms' charges, and gives any maximum of the density on a bond between two like atoms of a non-metal or metalloid to those atoms.", "Electrons between the atoms, as in an electride, count as an atom's unless the density has a maximum there."], "values": {"mean_charges_e": {"Zr": 1.67, "Pd": -1.39, "Ag": -0.56}, "mean_basin_volumes_Å3": {"Zr": 14.3, "Pd": 21.6, "Ag": 22.1}}, "structure": {"cell": {"a": 7.501, "c": 3.337}, "sites": [["Zr", "4g", 0.1712, 0.6712, 0], ["Pd", "4h", 0.3703, 0.8703, 0.5], ["Ag", "2b", 0, 0, 0.5]], "relaxed_in": "r²SCAN", "starting_structure": "a calculated one from the Alexandria database"}, "ground_state": {"method": "r²SCAN", "program": "our DFT code", "energy_above_hull_meV_per_atom": 40, "magnetic_order": "none"}, "run_times": {"this_property": ["Our DFT code, r²SCAN single point with Bader charges (10 atoms, 450 k-points): 31 s on 4 vCPUs (AMD EPYC)."]}}